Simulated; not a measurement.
{"formula": "Nb3V8In", "space_group": "P3m1", "property": "electric field gradients and quadrupole couplings", "method": {"name": "r²SCAN", "program": "dft", "known_error": "In our tests on 74 crystals, 83 quadrupole couplings of various elements lay typically 10% from the measured ones, and within 25% four times in five, though small ones can be far off."}, "notes": ["The gradients are for atoms at rest. Vzz is the tensor's principal value of largest size. A coupling is the size of eQVzz/h, for the isotope's tabulated quadrupole moment Q (Stone, IAEA, INDC(NDS)-0833, 2021). A site's number counts its element's sites in the structure's order.", "Spin–orbit coupling is left out, which can move the gradients at and beside In. In our tests it moved some heavy elements' by next to nothing, and Bi's in Bi₂Se₃ by over half."], "caution": "Some of these results are doubtful; see the notes after them.", "structure": {"cell": {"a": 5.05, "c": 8.276}, "sites": [["Nb", "1a", 0, 0, 0], ["Nb", "1a", 0, 0, 0.3696], ["Nb", "1b", "1/3", "2/3", 0.4905], ["V", "1c", "2/3", "1/3", 0.4346], ["V", "1c", "2/3", "1/3", 0.9395], ["V", "3d", 0.4998, 0.5002, 0.1855], ["V", "3d", 0.8366, 0.1634, 0.6762], ["In", "1b", "1/3", "2/3", 0.8691]], "relaxed_in": "r²SCAN", "starting_structure": "a calculated one from the Alexandria database"}, "values": {"sites": {"Nb1": {"Vzz_1e21_V_per_m2": -2.82, "asymmetry": 0.0, "isotope": "93Nb", "quadrupole_coupling_size_MHz": 21.8, "highest_NQR_line_MHz": 3.64}, "Nb2": {"Vzz_1e21_V_per_m2": -1.4, "asymmetry": 0.0, "isotope": "93Nb", "quadrupole_coupling_size_MHz": 10.9, "highest_NQR_line_MHz": 1.81}, "Nb3": {"Vzz_1e21_V_per_m2": 4.79, "asymmetry": 0.0, "isotope": "93Nb", "quadrupole_coupling_size_MHz": 37.1, "highest_NQR_line_MHz": 6.18}, "V1": {"Vzz_1e21_V_per_m2": 2.35, "asymmetry": 0.0, "isotope": "51V", "quadrupole_coupling_size_MHz": 2.96, "highest_NQR_line_MHz": 0.634}, "V2": {"Vzz_1e21_V_per_m2": -2.41, "asymmetry": 0.0, "isotope": "51V", "quadrupole_coupling_size_MHz": 3.03, "highest_NQR_line_MHz": 0.648}, "V3": {"Vzz_1e21_V_per_m2": 2.98, "asymmetry": 0.46, "isotope": "51V", "quadrupole_coupling_size_MHz": 3.74, "highest_NQR_line_MHz": 0.784}, "V4": {"Vzz_1e21_V_per_m2": 2.28, "asymmetry": 0.95, "isotope": "51V", "quadrupole_coupling_size_MHz": 2.86, "highest_NQR_line_MHz": 0.554}, "In": {"Vzz_1e21_V_per_m2": 1.24, "asymmetry": 0.0, "Vzz_axis": "along c (towards a neighbouring Nb)", "isotope": "115In", "quadrupole_coupling_size_MHz": 23.2, "highest_NQR_line_MHz": 3.87}}}, "ground_state": {"method": "r²SCAN", "program": "dft", "energy_above_hull_meV_per_atom": 76, "magnetic_order": "none"}, "notes_on_the_results": {"notes": ["By Löwdin's projections, In's p orbital along the axis of Vzz holds 0.93 electrons, and the two across it 0.96 each on average. These counts move charge from anions to cations, so they compare only between sites with like neighbours, and to about 0.03 electron. In our tests an imbalance of under 0.2 electron followed the gradient poorly.", "At Nb1, Nb2, Nb3, V1, V2, V3 and V4, a coarser mesh of k-points may change the gradient by up to a quarter, or by 0.04 × 10²¹ V/m² where it is small.", "Where the asymmetry is near 1, Vzz's sign and axis say little."]}, "run_times": {"this_property": ["r²SCAN single point with electric field gradients (12 atoms, 1,352 k-points): 21 s on 16 vCPUs (AMD EPYC).", "r²SCAN single point with electric field gradients (12 atoms, 576 k-points): 60 s on 4 vCPUs (AMD EPYC).", "r²SCAN single point (12 atoms, 576 k-points): 77 s on 4 vCPUs (AMD EPYC).", "Together these used 15 vCPU-minutes."]}}